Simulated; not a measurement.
{"formula": "Mn2FeRuN4", "space_group": "P1", "property": "plasma frequency and Fermi velocity", "method": {"name": "r²SCAN", "program": "The DFT code and BoltzTraP2 26.3.1", "known_error": "In our tests on 28 metals, its plasma frequencies missed the measured ones by 13% in the median and were mostly too high, most of all in the magnets Fe and FeSn, at 1.7 and 2.6 times the measured."}, "notes": ["BoltzTraP2 interpolated the bands from 1766 irreducible k-points. The sums over the Fermi surface are at 300 K, without spin–orbit coupling. The plasma frequency is Drude's, unscreened. All electrons are taken to have one mean free path λ, which isn't calculated. Correlations that make electrons heavier are left out.", "These are the figures of the magnetic order that is given, and can change much with that order.", "The remaining notes are on the crystal's structure and ground state.", "r²SCAN can give a metal moments that are too large, or that the real one lacks, and can choose the wrong order."], "caution": "The crystal's structure or ground state is in some doubt; see the notes after the results.", "structure": {"cell": {"a": 4.398, "b": 4.461, "c": 5.403, "alpha": 113.95, "beta": 113.52, "gamma": 90.21}, "sites": [["Mn", "1a", 0, 0, 0], ["Mn", "1a", 0.247, 0.728, 0.505], ["Fe", "1a", 0.4506, 0.4796, 0.9968], ["Ru", "1a", 0.7138, 0.2628, 0.4958], ["N", "1a", 0.096, 0.1021, 0.7243], ["N", "1a", 0.3555, 0.8651, 0.2527], ["N", "1a", 0.6181, 0.6306, 0.7828], ["N", "1a", 0.8512, 0.3673, 0.2407]], "relaxed_in": "r²SCAN", "starting_structure": "a calculated one from the Open Quantum Materials Database"}, "values": {"plasma_frequency_eV": 1.84, "rms_fermi_velocity_1e5_m_per_s": 1.75, "resistivity_times_mean_free_path_1e-16_ohm_m2": 27.6, "lowest_plasma_frequency_eV": 1.47, "highest_plasma_frequency_eV": 2.07, "resistivity_times_mean_free_path_along_best_axis_1e-16_ohm_m2": 23.1, "resistivity_times_mean_free_path_along_worst_axis_1e-16_ohm_m2": 38.8}, "ground_state": {"method": "r²SCAN", "program": "dft", "energy_above_hull_meV_per_atom": 166, "magnetic_order": "antiferromagnetic"}, "notes_on_the_results": {"notes": ["The plasma frequency is 2.07 eV at 21° from [011], 1.92 at 5° from b and 1.47 at 7° from the normal to the bc plane, with a root mean square of 1.84. On their own k-mesh, these sums have 0.46 states per eV and atom at the Fermi level.", "The resistivity times λ is 23.1 × 10⁻¹⁶ Ω m² at 8° from c, 25.3 at 15° from the normal to the ac plane and 38.8 at 8° from the normal to the bc plane, with a harmonic mean of 27.6.", "The remaining notes are on the crystal's structure and ground state.", "The crystal's relaxation began in space group I-4 with 8 atoms in the primitive cell, and didn't keep that symmetry.", "Against the structure on which the magnetic orders were first compared, the lowest one's relaxation strains the crystal by up to 2.1% and shifts atoms by up to 0.15 Å."]}, "run_times": {"this_property": ["r²SCAN single point with band energies, 7 runs (16 atoms, 512 k-points, spin-polarised): from 1.7 min (bands at 232 k-points) to 4.4 min (bands at 588 k-points) on 16 vCPUs, summing to 20 min.", "BoltzTraP2, band interpolation and Boltzmann transport, 3 runs (16 atoms, 12 bands): from 6 s (232 irreducible k-points) to 14 s (1,766 irreducible k-points) on 4 vCPUs (Intel Xeon), summing to 26 s.", "Together these used 5.4 vCPU-hours."]}}